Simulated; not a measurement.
{"formula": "C18H20CuN4O6", "space_group": "P-1", "property": "relaxed structure and formation energy", "method": {"name": "r²SCAN+rVV10", "program": "dft", "known_error": "On molecular and organic crystals with hydrogen in our tests, none with a Hubbard U, it put 14 formation energies 0.1 eV per atom below their measured enthalpies, and made volumes 5% too small, on average. Its competing phases and elements may have used one too. Put on one zero, their energies agreed within 0.13 meV per atom in nine of ten, but about one magnetic run in fifty ended in another state."}, "notes": ["The hull is built from a list of measured and predicted phases of these elements, in the same method. Most of those were relaxed by a learned potential and then loosely by DFT, which in a few left the potential's cell as it was.", "In our tests the cohesive energies of 22 transition metals missed by 0.4 eV per atom on average, and a compound carries its elements' errors in proportion.", "The formation energy leaves out zero-point energy, which matters with so much hydrogen.", "An organic compound can lie far above the hull and still keep, since its bonds change only over high barriers.", "The groups are judged by their atoms' distances, and leave out bonds to metals.", "A label such as N1 counts that element's sites, in the structure's order.", "The formation energy is relative to N₂ molecules, H₂ molecules, fcc Cu, graphite and O₂ molecules.", "Our list of phases has no other structure of this formula, so none was compared.", "r²SCAN binds monovalent Cu in oxides too weakly against divalent Cu and the metal, by about 0.1 eV for each Cu atom in our test against measurement. So it makes Cu₂O unstable against CuO and Cu, though the real one is stable.", "Without a U, the gap in r²SCAN+rVV10 of a compound with moments on an open d shell can be several times too narrow.", "r²SCAN+rVV10 can choose the wrong magnetic order, or give one to a crystal that really has none."], "caution": "Some of these results are doubtful; see the notes after them.", "structure": {"cell": {"a": 7.643, "b": 7.73, "c": 8.967, "alpha": 65.48, "beta": 71, "gamma": 79.57}, "sites": [["N", "2i", 0.1972, 0.1677, 0.9547], ["N", "2i", 0.2361, 0.4529, 0.3338], ["H", "2i", 0.0419, 0.2958, 0.4826], ["H", "2i", 0.1702, 0.3445, 0.7147], ["H", "2i", 0.1902, 0.8092, 0.564], ["H", "2i", 0.2182, 0.05, 0.4244], ["H", "2i", 0.2302, 0.6065, 0.0824], ["H", "2i", 0.2428, 0.0104, 0.1894], ["H", "2i", 0.4547, 0.5135, 0.6276], ["H", "2i", 0.4694, 0.8309, 0.8771], ["H", "2i", 0.4795, 0.7986, 0.6373], ["H", "2i", 0.48, 0.1447, 0.5808], ["Cu", "1a", 0, 0, 0], ["C", "2i", 0.1395, 0.9984, 0.6885], ["C", "2i", 0.2469, 0.9415, 0.5402], ["C", "2i", 0.2541, 0.3094, 0.8011], ["C", "2i", 0.2939, 0.1246, 0.0675], ["C", "2i", 0.3033, 0.5667, 0.1792], ["C", "2i", 0.4125, 0.4032, 0.7535], ["C", "2i", 0.4547, 0.9099, 0.5206], ["C", "2i", 0.4532, 0.2136, 0.0298], ["C", "2i", 0.4798, 0.6477, 0.1329], ["O", "2i", 0.0226, 0.1376, 0.6706], ["O", "2i", 0.0694, 0.3895, 0.3606], ["O", "2i", 0.1697, 0.8977, 0.8325]], "relaxed_in": "r²SCAN+rVV10", "before_relaxation": {"source": "a measured one from the Crystallography Open Database", "space_group": "P-1", "cell": {"a": 7.744, "b": 8.236, "c": 8.87, "alpha": 66.62, "beta": 71.01, "gamma": 82.96}, "sites": [["N", "2i", 0.2001, 0.1669, 0.95], ["N", "2i", 0.2477, 0.4373, 0.3398], ["H", "2i", 0.0462, 0.2939, 0.4634], ["H", "2i", 0.1772, 0.3465, 0.7304], ["H", "2i", 0.2016, 0.8214, 0.5653], ["H", "2i", 0.2283, 0.0214, 0.4427], ["H", "2i", 0.2425, 0.5833, 0.1109], ["H", "2i", 0.2685, 0.0287, 0.1585], ["H", "2i", 0.4342, 0.5051, 0.6521], ["H", "2i", 0.4723, 0.8184, 0.907], ["H", "2i", 0.4746, 0.8266, 0.623], ["H", "2i", 0.4905, 0.1238, 0.5742], ["Cu", "1a", 0, 0, 0], ["C", "2i", 0.1446, 0.9859, 0.6976], ["C", "2i", 0.2493, 0.9336, 0.5468], ["C", "2i", 0.2505, 0.3109, 0.8026], ["C", "2i", 0.3039, 0.1246, 0.054], ["C", "2i", 0.3078, 0.5542, 0.1893], ["C", "2i", 0.4047, 0.4065, 0.7549], ["C", "2i", 0.4538, 0.9164, 0.5198], ["C", "2i", 0.4608, 0.2152, 0.0154], ["C", "2i", 0.4824, 0.6428, 0.141], ["O", "2i", 0.0342, 0.1107, 0.6791], ["O", "2i", 0.0814, 0.3688, 0.3653], ["O", "2i", 0.1707, 0.8959, 0.842]]}}, "values": {"formation_energy_eV_per_atom": -0.225, "energy_above_hull_meV_per_atom": 265, "cohesive_energy_eV_per_atom": 4.83, "band_gap_eV": 1.73, "gap_is_direct": false, "least_direct_gap_eV": 2.29, "density_g_per_cm3": 1.65, "volume_Å3_per_atom": 9.29, "magnetic_order": "ferromagnetic", "kind_of_order_is_decided_in_this_method": false, "net_moment_μB_per_formula_unit": 1.0, "covalent_groups_of_non_metals_per_formula_unit": {"C6H6N2O": 2, "C6H8O4": 1}, "dimensions_of_bonding": 1, "is_polar": false, "nearest_neighbours_Å": {"H–O": 1.01, "H–C": 1.08, "C–O": 1.26, "N–C": 1.28, "C–C": 1.38, "Cu–O": 1.98}, "neighbours": {"N1": "2 C at 1.34 and 1.35 Å (118° apart) and 1 Cu at 2.00 Å", "N2": "1 C at 1.28 Å and 1 O at 1.36 Å (C–N–O 113°)", "H1": "1 O at 1.01 Å, facing 1 O at 1.60 Å (O–H···O 173°)", "H2, H3, H4, H5, H6, H7, H8, H9 and H10": "1 C at 1.08 to 1.10 Å", "Cu": "4 O (2 at 1.98 and 2 at 2.65 Å) and 2 N at 2.00 Å [CuO₂N₂ square]", "C1": "2 O at 1.26 and 1.27 Å (122° apart) and 1 C at 1.51 Å", "C2 and C7": "2 H at 1.09 to 1.10 Å (106 to 108° apart) and 2 C at 1.51 to 1.52 Å (C–C–C 113°)", "C3, C4 and C5": "1 H at 1.08 to 1.09 Å, 1 N at 1.28 to 1.35 Å and 1 C at 1.38 to 1.45 Å (N–C–C 119 to 123°)", "C6 and C8": "1 H at 1.08 Å and 2 C at 1.38 to 1.40 Å (C–C–C 120°)", "C9": "3 C (2 at 1.40 and 1 at 1.45 Å)", "O1": "1 C at 1.26 Å and 1 Cu at 2.65 Å (C–O–Cu 76°)", "O2": "1 H at 1.01 Å and 1 N at 1.36 Å", "O3": "1 C at 1.27 Å and 1 Cu at 1.98 Å (C–O–Cu 107°)"}, "shortest_distances_of_other_pairs_Å": {"Cu–C": 2.65}, "lowest_mixture_of_other_formulas": [{"formula": "(NH4)2CO3·H2O", "space_group": "Pnma", "share_of_atoms": 0.347, "formation_energy_eV_per_atom": -0.855, "structure_is_from": "OQMD"}, {"formula": "C", "share_of_atoms": 0.347}, {"formula": "NH3·H2O", "space_group": "Pbca", "share_of_atoms": 0.286, "formation_energy_eV_per_atom": -0.675}, {"formula": "Cu", "share_of_atoms": 0.02}], "energy_above_that_mixture_meV_per_atom": 265}, "measured": ["Measured at an unlisted temperature: a = 7.744 Å, b = 8.236 Å, c = 8.870 Å, α = 66.62°, β = 71.01° and γ = 82.96° (Croitor et al., CrystEngComm, 2015; COD 7219677). The relaxed volume is 7.3% smaller. In the measured cell, the relaxed fractional coordinates put every atom but H within 0.23 Å of its measured place, and every H within 0.29 Å. A measured place of H is often rough, above all where it was found with X-rays, which hardly see H and put it too near the atom that it is bonded to."], "notes_on_the_results": {"notes": ["DFT reaches this structure both by itself and after a learned potential has taken the relaxation's first steps. No distortion of lower symmetry was looked for, except any that an order of spins or orbitals brings, so the crystal may be unstable against one.", "Another state ties with parallel spins, which are shown by convention.", "Its volume ends 7% smaller and its cell's b ends 6% shorter than in the measured structure from which it began. The calculation leaves out thermal and zero-point expansion.", "The strongest bonds, judged by their lengths, form chains, and the shortest contact between those is H–O at 1.60 Å. Between atoms other than H it is O–O at 2.60 Å.", "The magnetic order is undecided, since the lowest states are too close to rank with confidence. The spins lie 7.6 Å or more apart and hardly couple, so they would be paramagnetic at all but the lowest temperatures.", "The gap depends on the order: in r²SCAN+rVV10 and on the same k-points, another state, with opposed spins and no net moment, has a gap that is 0.09 eV wider.", "The band gap runs from the top of the valence bands at the zone-boundary point k = (0, 0.5, 0) in the majority spin to the bottom of the conduction bands at the zone-boundary point k = (0.5, 0, 0.5) in the other. The least direct gap within one spin lies at the zone-boundary point k = (0.5, 0.5, 0.5). Here k is in the reciprocal axes of the conventional cell."]}, "run_times": {"relaxation_and_ground_state": ["The learned potential PET-MAD, first guess at the structure, which DFT may not use (49 atoms): 31 s on 4 vCPUs (AMD EPYC).", "r²SCAN+rVV10 single point, 24 runs: from 7 s (49 atoms, 3×3×3 k-mesh, light settings) to 44 s (98 atoms, 32 k-points, spin-polarised, light settings) on 16 vCPUs (AMD EPYC), summing to 8.0 min.", "r²SCAN+rVV10 relaxation, 9 runs (spin-polarised): from 15 s (49 atoms, 18 k-points, 2 steps) to 1.7 min (98 atoms, 12 k-points, 22 steps) on 16 vCPUs (AMD EPYC), summing to 7.4 min.", "r²SCAN+rVV10 single point with band energies, 3 runs (49 atoms, 96 k-points, spin-polarised): from 36 s (bands at 15 k-points) to 62 s (bands at 124 k-points) on 16 vCPUs (AMD EPYC), summing to 2.5 min.", "Together these used 4.8 vCPU-hours."]}}